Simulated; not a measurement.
{"formula": "CaSc3Rh4", "space_group": "R-3m", "property": "surface energy and work function", "of": {"face": "(0 0 0 1)", "termination": "half a plane of Ca, with Rh at 1.05 Å beneath it as cut"}, "method": {"name": "r²SCAN on a slab", "program": "dft", "known_error": "In our r²SCAN tests, work functions were 0.2 eV too low on average and up to 0.7 (37 faces of 16 crystals), and five elements' mean surface energies within 21% of measurement; compounds' are untested."}, "notes": ["The surface stress is rough: in our test on one face of a metal, it went from 0.8 to 1.9 N/m with the mesh and the thickness.", "The cut leaves half of one plane on each side, and a face that ends in a whole plane can have very different values.", "The cut breaks 21.9 Ca–Rh (2.85 to 2.91 Å), 16.5 Ca–Sc (3.26 Å) and 11.0 Sc–Rh (2.95 Å) bonds per nm², for the two new faces together.", "The slab is bare and stoichiometric. A learned potential (PET-OMat) chose its cut and starting positions, from which r²SCAN relaxed it. A reconstruction may have been missed, and no other thickness was tried."], "values": {"surface_energy_J_per_m2": 1.43, "work_function_eV": 2.65, "tensile_surface_stress_averaged_over_directions_N_per_m": 1.9, "outer_atoms_move_out_from_slab_middle_A": {"Ca": 0.16}}, "structure": {"cell": {"a": 4.587, "c": 22.587}, "sites": [["Ca", "3a", 0, 0, 0], ["Sc", "3b", 0, 0, 0.5], ["Sc", "6c", 0, 0, 0.249], ["Rh", "6c", 0, 0, 0.1288], ["Rh", "6c", 0, 0, 0.3798]], "relaxed_in": "r²SCAN", "starting_structure": "a calculated one from the Alexandria database", "slab": {"atoms": 32, "thickness_A": 15.1, "surface_cell": {"a": 4.59, "b": 7.95, "gamma": 90.0}}}, "ground_state": {"method": "r²SCAN", "program": "dft", "energy_above_hull_meV_per_atom": 34, "magnetic_order": "none"}, "notes_on_the_results": {"notes": ["Another cut of this face gives 1.34 J/m², as the mean of its two sides."]}, "run_times": {"this_property": ["The learned potential PET-OMat, first guess at the structure, which DFT may not use (8 atoms): 14 s on 4 vCPUs (AMD EPYC).", "The learned potential PET-OMat, screening and relaxations of candidate slabs, 3 runs (at most 112 atoms): from 44 s (1 face) to 2.4 min (15 faces) on 16 vCPUs (AMD EPYC), summing to 4.1 min.", "r²SCAN relaxation in a fixed cell, 6 runs (cell with vacuum): from 10 s (16 atoms, 64 k-points, 4 steps) to 60 s (48 atoms, 24 k-points, 5 steps) on 16 vCPUs (AMD EPYC), summing to 3.3 min.", "r²SCAN single point, 3 runs: from 71 s (16 atoms, 144 k-points, cell with vacuum) to 2.7 min (8 atoms, 1,428 k-points) on 4 vCPUs (Intel Xeon), summing to 5.3 min.", "r²SCAN single point, 8 runs: from 22 s (8 atoms, 1,512 k-points) to 96 s (24 atoms, 84 k-points, cell with vacuum) on 16 vCPUs, summing to 6.1 min.", "Together these used 4.0 vCPU-hours.", "These runs were for 6 cuts of its faces together."]}}